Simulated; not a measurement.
{"film": "amorphous In–Ga–Zn oxide (In:Ga:Zn = 3:2:1)", "defect": "two H in an oxygen vacancy", "series": "Pairs of H in oxygen vacancies in amorphous In–Ga–Zn oxide (In:Ga:Zn = 3:2:1), from site to site", "method": "Plane-wave PAW DFT in our DFT code, at the one k-point (¼, ¼, ¼) and at the film's own fixed lattice. r²SCAN found the structures, with the middle of a smooth cutoff at 330 eV in the searches and then at 540 eV. HSE06, DD-PBE0 and HISS are single points at those structures, at 510 eV. DD-PBE0 has 1/ε∞ = 0.267 of exact exchange, by the film's calculated ε∞, and HISS is a double range-separated hybrid. An even number of electrons was relaxed without spin, and then tested for a lower magnetic state in r²SCAN, but in the hybrids only at saddles with a narrow gap. \"HSE06, relaxed\" is no single point, but has each structure converged again in HSE06. At each charge DFT relaxed starting structures about the site, and for a full shell that stayed there a learned potential proposed more. The lowest form at the site was taken, which needn't be the lowest in the cell. Where hops were searched, it then settled, step by step, into any lower minimum that it reaches with its electrons kept, either over less than 0.2 eV or, if that minimum is no hop away, by a way no higher than its lowest hop. Values are for the settled form unless they say otherwise. At charge 0 only forms with both H on metals were searched, and others may lie lower. At +2, which was searched less widely, the pair is H₂, or one H on metal with a hydroxyl near it. A formation energy has the Fermi level at the conduction edge, counts O from ½O₂ and H from ½H₂ at rest, and has Kumagai and Oba's correction for a charge's images. A level (q/q′) is the Fermi level at which those charges tie. Levels are counted from the same method's conduction edge in the perfect cell, with its atoms at rest, so a negative one is in the gap and a positive one in the band. That edge is at Γ, from a 2×2×2 mesh. Electrons that spread over more than a quarter of the atoms are the band's, and give no value. Atoms' shares and charges, lengths and harmonic wavenumbers are r²SCAN's. A free energy adds the ideal gas and three modes for each atom that comes or goes, and no other change in the film's vibrations or edges. To see whether the glass itself had relaxed, each full shell's form was undone, with any missing O put back in the best of up to 25 holes. A form one hop away wasn't, and may include such a gain. It's the end of one of the lowest few hops, and others may end lower. In, Ga and Zn count as bonded to O within 2.65, 2.35 and 2.5 Å, and to H within 2.45, 2.2 and 2.25. A bond to O is broken or made if it passes that by 0.15 Å on both sides. Coordinates are in Å from the O, the vacant site, the H or the middle of two H.", "film's_making": "The film is modelled by 8 cubic, periodic and stoichiometric cells of 174 atoms, with no surface and no hydrogen of their own. A learned potential cooled each from a melt, at 10 K/ps from 1,900 to 700 K, at no pressure. r²SCAN relaxed the cells to zero pressure, though a cube keeps a shear stress of about 1 GPa, and aged them: it put a vacancy (neutral, and +2) or a proton at each O, or a hydride beside each metal atom, relaxed, undid that and relaxed again, and kept any form that was over 0.04 eV lower with no O–O or metal–metal bond. A wider search can still find lower ones. A sputtered or ALD film isn't made so, and its structure may differ.", "known_errors": "At 34 sites r²SCAN's search was repeated with twice the effort and another seed. Of their 60 forms, 49 kept their energy within 0.05 eV. Seven came out lower, by up to 0.4 eV (about 30% of r²SCAN's gap), and four higher, by up to 0.75. Forms in five compositions were relaxed again in cells eight times as large, in r²SCAN at the lower cutoff and with no new search. Some bare vacancies then gave their electrons to the band, and fell by 0.4 to 1.5 eV (30% of r²SCAN's gap or more), so the small cell can hold forms that a film wouldn't. They were all three neutral ones whose filled level lay within 0.3 eV of the conduction edge, three of 13 from there to 0.7, and seven of nine at +1 within 0.6, but none of 13 deeper forms. With electrons kept at the defect, 39 levels moved by 0.05 eV (root mean square; 4% of that gap), and 81 formation energies by 0.06, but 20 others, in which more than five atoms move over 0.5 Å, by 0.18 (15%). At the same structures, 16 r²SCAN levels differed in VASP by 0.04 eV, and 40 formation energies by 0.07 (root mean squares; 3 and 5% of the gap). From each method's conduction edge, 29 levels lay on average 0.57 eV higher in r²SCAN than in the RPA with G₀W₀'s edge, and 0.40 higher in HSE06 (19 and 14% of G₀W₀'s gap). DD-PBE0's and HISS's differed from the RPA's by 2 and 5% of it (root mean squares), though their gaps are 17% wider.", "lab_check": "We found no measured thermodynamic level or formation energy of this defect in an amorphous film, so those and their trends with composition are unchecked. HSE06's gap of amorphous InGaZnO₄ is 21% under measured ones, and DD-PBE0's and HISS's are 8 to 9% over.", "cell": {"atoms": "In36 Ga24 Zn12 O102", "side_Å": 12.98, "film's_density_g/cm³": 6.15}, "site": "cell 5, site 73 (In2Ga), an O that was chosen at random, apart from its cell's others", "that_O_in_the_perfect_film": {"its_metals_(and_how_many_O_each_has)": "Ga at 1.84 Å (4 O), In at 2.08 Å (6 O), In at 2.11 Å (6 O)", "Bader_charge_e": -1.32, "electron's_potential_energy_over_the_mean_at_O_eV": 0.19, "atoms_within_3.5_Å_xyz": "O 0.00 0.00 0.00; Ga 1.03 -1.15 -1.00; In 0.24 1.59 -1.32; In -0.74 0.05 1.98; O -2.56 -0.19 0.88; O 1.93 0.16 -1.97; O 1.76 -2.27 0.22; O 1.89 2.23 -0.01; O -0.05 -1.99 -2.21; O 1.39 -0.39 2.71; O -0.60 -2.13 2.24; O -0.81 0.73 -3.02; Ga 1.24 -2.15 2.03; O -1.70 2.47 -1.35; Ga -1.52 -0.97 -2.80; O 0.10 2.18 2.56"}, "cell's_gap_eV": {"r²SCAN": 1.36, "HSE06": 2.47, "DD-PBE0": 3.33, "HISS": 3.4, "HSE06, relaxed": 2.52}, "calculated_static_permittivity_in_the_correction": 14.0, "charges": [{"charge": "+2", "starting_structures": "31, of which 1 went to another place or bonding", "hydrogen_is": "one H on metal and a hydroxyl", "hydrogen": [{"nearest_O_Å": 2.527, "its_metals": "In at 1.88 Å (5 O), In at 1.94 Å (4 O)", "other_H_Å": 3.628, "Bader_charge_e": -0.45}, {"nearest_O_Å": 0.972, "next_O_Å": 2.31, "between_those_O_Å": 3.0, "nearest_O's_metals": "Ga at 1.91 Å (4 O), In at 2.34 Å (6 O)", "other_H_Å": 3.628, "Bader_charge_e": 0.59}], "from_the_chosen_site_Å": 1.64, "film's_change": {"furthest_move": "Ga by 0.95 Å", "move_over_0.5_Å": "2 Ga and 3 O", "bonds_broken": "3 In–O and 1 Ga–O", "bonds_made": "1 In–O and 2 Ga–O"}, "atoms_within_3.5_Å_xyz": "O -0.06 -1.04 1.37; H 0.32 1.66 -0.67; H -0.32 -1.66 0.67; In -0.35 1.72 1.15; Ga 1.77 -0.60 1.05; O 2.00 -0.83 -0.80; O -2.07 1.25 0.05; O 1.62 1.08 1.81; Zn -2.50 -0.56 -0.78; Ga 1.89 -0.16 -2.47; O 0.39 -0.79 -3.29; O -2.18 -2.64 -0.42", "H's_wavenumbers_cm⁻¹": [3650, 1497, 972, 740, 686, 583], "formation_energy_eV": {"r²SCAN": 2.39, "HSE06": 2.5, "DD-PBE0": 3.23, "HISS": 3.41, "HSE06, relaxed": 2.52}, "of_which_the_images'_correction_in_r²SCAN_eV": 0.28, "to_add_for_a_free_energy_eV": {"for its O, against 0.2 bar of O₂": {"100 °C": -0.39}, "for its H, against 0.05 bar of H₂": {"100 °C": 0.73}, "note": "Those two gases can't be in equilibrium together. In H₂, water sets a far lower potential for O, which wasn't calculated."}}, {"charge": "+1", "starting_structures": "2, of which 2 gave electrons to the conduction band", "no_form": "r²SCAN found none here, and the hybrids weren't tried."}, {"charge": "0", "starting_structures": "39", "hydrogen_is": "two H on metals", "hydrogen": [{"nearest_O_Å": 2.502, "its_metals": "In at 1.91 Å (5 O), In at 2.01 Å (5 O), In at 2.43 Å (6 O)", "other_H_Å": 2.167, "Bader_charge_e": -0.48}, {"nearest_O_Å": 2.622, "its_metals": "Ga at 1.58 Å (3 O), In at 2.22 Å (5 O)", "other_H_Å": 2.167, "Bader_charge_e": -0.49}], "from_the_chosen_site_Å": 0.62, "film's_change": {"furthest_move": "O by 0.57 Å", "move_over_0.5_Å": "1 O", "bonds_broken": "1 In–O and 1 Ga–O", "bonds_made": "1 Ga–O"}, "atoms_within_3.5_Å_xyz": "H -0.24 0.95 0.46; H 0.24 -0.95 -0.46; In 0.56 1.05 -1.38; In -0.36 -0.33 1.87; O -2.12 -0.76 0.72; Ga 1.35 -1.74 -1.28; O 2.25 1.66 -0.16; In -2.57 1.24 -0.15; O -1.37 1.96 -1.60; O -0.28 0.06 -3.06; O 1.74 -0.79 2.44; O 2.34 -0.41 -2.11; O 0.58 1.89 2.63; O -0.22 -2.54 2.09; O 2.18 -2.70 0.03", "H's_wavenumbers_cm⁻¹": [1922, 1338, 936, 813, 731, 604], "formation_energy_eV": {"r²SCAN": 4.24, "HSE06": 4.12, "DD-PBE0": 4.13, "HISS": 4.37, "HSE06, relaxed": 4.1}, "to_add_for_a_free_energy_eV": {"for its O, against 0.2 bar of O₂": {"100 °C": -0.39}, "for its H, against 0.05 bar of H₂": {"100 °C": 0.62, "250 °C": 0.87}, "note": "Those two gases can't be in equilibrium together. In H₂, water sets a far lower potential for O, which wasn't calculated."}}], "level_(+2/0)_from_the_conduction_edge_eV": {"r²SCAN": 0.93, "HSE06": 0.81, "DD-PBE0": 0.45, "HISS": 0.48, "HSE06, relaxed": 0.79}, "stable_charge_at_the_conduction_edge,_before_any_hop": {"r²SCAN": "+2", "HSE06": "+2", "DD-PBE0": "+2", "HISS": "+2", "HSE06, relaxed": "+2"}, "those_methods_agree_on_it": true, "formation_energy_of_this_site's_vacancy_with_no_H,_before_any_settling_elsewhere,_by_charge_eV": {"+2": {"r²SCAN": 2.71, "HSE06": 2.82, "DD-PBE0": 3.59, "HISS": 3.87, "HSE06, relaxed": 2.83}, "0": {"r²SCAN": 3.65, "HSE06": 3.45, "DD-PBE0": 3.51, "HISS": 3.95, "HSE06, relaxed": 3.43}}, "energy_of_filling_it_from_H₂,_for_each_H,_with_electrons_at_the_conduction_edge_eV": {"from charge 0 to 0": {"r²SCAN": 0.3, "HSE06": 0.33, "DD-PBE0": 0.31, "HISS": 0.21, "HSE06, relaxed": 0.33}, "from charge +2 to 0": {"r²SCAN": 0.77, "HSE06": 0.65, "DD-PBE0": 0.27, "HISS": 0.25, "HSE06, relaxed": 0.64}}, "note_on_the_runs": "A run of rough relaxations has up to four, with the time of all and the steps of the longest.", "run_times": ["rough r²SCAN relaxations of a search, in our DFT code, 29 runs (174 to 175 atoms): 57 to 1,880 s each on 4 vCPUs (AMD EPYC, Intel Xeon).", "relaxations with a learned potential, and not DFT, 2 runs (175 atoms): 7 s each on one shared H100.", "r²SCAN relaxation and single point, in our DFT code, 4 runs (174 to 175 atoms): 168 to 377 s each on 8 vCPUs (AMD EPYC, Intel Xeon).", "single points in HSE06, DD-PBE0, HISS, with the search for lower states, in our DFT code, 2 runs (175 atoms): 2,035 to 2,058 s each on 16 vCPUs (Intel Xeon).", "HSE06 relaxation and single point, in our DFT code, 2 runs (175 atoms): 386 to 2,309 s each on 16 vCPUs (AMD EPYC, Intel Xeon).", "r²SCAN force constants by finite differences, in our DFT code, 3 runs (174 to 175 atoms): 215 to 1,756 s each on 8 vCPUs (AMD EPYC, Intel Xeon).", "the molecule O₂ in each method, in our DFT code (2 atoms): 291 s on 8 vCPUs (AMD EPYC).", "the molecule H₂ in each method, in our DFT code (2 atoms): 179 s on 8 vCPUs (AMD EPYC).", "single points in HSE06, DD-PBE0, HISS, with the search for lower states, in our DFT code (174 atoms): 41 s on one H100.", "HSE06 relaxation and single point, in our DFT code (174 atoms): 25 s on one H100.", "single points in r²SCAN, HSE06, DD-PBE0, HISS, with the search for lower states, in our DFT code (174 atoms): 139 s on one H100.", "single points in HSE06, with the search for lower states, in our DFT code (174 atoms): 41 s on one H100."]}